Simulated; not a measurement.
{"formula": "MgZnSe2", "space_group": "P3m1", "property": "spontaneous polarisation and its reversal", "method": {"name": "r²SCAN+rVV10, by the Berry phase along a path from a relaxed non-polar structure, at 0 K", "program": "The DFT code, with our own scripts for that structure, the path, the branch and the barrier", "known_error": "In our tests on 22 ferroelectric phases, the polarisation at 0 K was typically 28% from the one measured at finite temperature and usually too high, by half or more in all five with barriers under 5 meV per atom. At worst it was 6.6 times the measured one in SrBi₂Ta₂O₉ and 3.5 times in Sn₂P₂S₆, or 1.9 and 2.3 times other published values, which we took up only after seeing those misses. No measurement tests the barrier or the field."}, "notes": ["The polarisation is the change from the reference, a non-polar structure halfway to the reversed crystal, on the one branch that the Berry phase follows over 6 points of a path from there to the crystal, which are interpolated and not relaxed. It is the charge that this route carries, and one that moves other atoms, or turns whole molecules, can give another size or the opposite sign.", "The reference was relaxed with its symmetry held, and is given with its own axes, origin and order of sites.", "The shifts of the crystal's sites run from the reference to the crystal, and are measured from the mean of the Se atoms.", "The reference is the top of the path. Another route could be easier.", "The ideal field comes from the path's steepest slope of the energy against the polarisation, with the whole crystal turning over at once. Real crystals switch at far lower fields, by moving the walls between domains, if they don't break down first.", "The search went on to far references, which take a large shear, or a shift of over 1.2 Å for some atom or 0.56 Å as a root mean square.", "Of two far references that were found, DFT was given only the one that a learned potential, PET-OMat, chose after relaxing each itself. No value here is the potential's.", "Beside a near reference, a far one is taken for the top of the polar well only where a firm path with a low barrier leads to it.", "The remaining notes are on the crystal's structure and ground state.", "The gap in r²SCAN+rVV10 is typically 20 to 30% too narrow, by our tests."], "caution": "The crystal's structure or ground state is in some doubt; see the notes after the results.", "structure": {"cell": {"a": 4.086, "c": 6.706}, "sites": [["Mg", "1a", 0, 0, 0], ["Zn", "1b", "1/3", "2/3", 0.4989], ["Se", "1a", 0, 0, 0.6157], ["Se", "1b", "1/3", "2/3", 0.1341]], "relaxed_in": "r²SCAN+rVV10", "starting_structure": "a calculated one from the Open Quantum Materials Database"}, "values": {"spontaneous_polarisation_μC_per_cm2": 55.1, "switching_barrier_upper_bound_meV_per_atom": 128, "polar_well_depth_upper_bound_meV_per_atom": 128, "ideal_switching_field_upper_bound_MV_per_cm": 33.5, "its_components_along_the_axes_μC_per_cm2": {"c": -55.1}, "quanta_between_branches_μC_per_cm2": {"c": 111}, "shifts_along_the_polarisation_Å": {"Mg": 0.84, "Zn": 0.85, "Se1": 0.06, "Se2": -0.06}, "reference_band_gap_eV": 0.54, "reference_energy_above_the_crystal_meV_per_atom": 128, "reference_structure": {"space_group": "P-6m2", "cell": {"a": 4.337, "c": 5.706}, "sites": [["Mg", "1a", 0, 0, 0], ["Zn", "1d", "1/3", "2/3", 0.5], ["Se", "1b", 0, 0, 0.5], ["Se", "1c", "1/3", "2/3", 0]]}}, "ground_state": {"method": "r²SCAN+rVV10", "program": "dft", "energy_above_hull_meV_per_atom": 33, "magnetic_order": "none"}, "notes_on_the_results": {"notes": ["The path has a gap at every point that was calculated.", "A far one, in space group P4/mmm, lies 124 meV per atom above the crystal. It gives no polarisation, since it has no gap, or one under 0.15 eV, in r²SCAN+rVV10 (whose gaps are usually too narrow).", "The remaining notes are on the crystal's structure and ground state.", "Another structure of this formula, one from Alexandria in space group Pna2_1, lies 9 meV per atom below the crystal."]}, "run_times": {"this_property": ["r²SCAN+rVV10 relaxation, 4 runs (4 atoms): from 13 s (144 k-points, 8 steps) to 15 s (108 k-points, 11 steps) on 4 vCPUs (AMD EPYC), summing to 55 s.", "r²SCAN+rVV10 relaxation (4 atoms, 2,704 k-points, 3 steps): 10 s on 16 vCPUs (AMD EPYC).", "r²SCAN+rVV10 single point (4 atoms, 567 k-points): 9 s on 4 vCPUs (AMD EPYC).", "r²SCAN+rVV10 single point with band energies, 2 runs (4 atoms, 294 k-points): 10 s (bands at 3 k-points) and 12 s (bands at 114 k-points) on 4 vCPUs (AMD EPYC).", "r²SCAN+rVV10 single point with Berry-phase polarisation, 6 runs (4 atoms, 1,296 k-points): 42 to 71 s each on 4 vCPUs (AMD EPYC), summing to 5.7 min.", "The learned potential PET-OMat, screening of polarisation-switching paths (4 atoms, 2 paths): 10 s on 4 vCPUs (Intel Xeon).", "Together these used 32 vCPU-minutes."]}}